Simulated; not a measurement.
{"formula": "LiHgBr3", "space_group": "Cmc2_1", "property": "spin–orbit splittings at the band edges", "method": {"name": "r²SCAN with spin–orbit coupling", "program": "dft", "known_error": "In our tests on 11 semiconductors with no atom heavier than tellurium, r²SCAN's split-off energies were typically 5% under the measured ones (in Carrier and Wei, arXiv:cond-mat/0403409), while its gaps are usually too narrow, and its spin splittings have had only one test against measurement (Sakano et al., arXiv:1205.3005)."}, "notes": ["The bands, and so the gap, were made self-consistent with spin–orbit coupling, with no atom moved.", "Coordinates of k are in the reciprocal axes of the conventional cell.", "The remaining notes are on the crystal's structure and ground state.", "The gap of a halide in r²SCAN+rVV10 is typically 25 to 35% too narrow, by our tests."], "values": {"r²SCAN_gap_without_the_coupling_eV": 2.23, "r²SCAN_gap_with_the_coupling_eV": 2.16, "valence_top_at": "near k = (0, 0.17, 0)", "conduction_bottom_at": "Γ", "valence_spin_splitting_meV": 10, "conduction_spin_splitting_meV": 0, "conduction_spin_splitting_coefficient_α_eV_Å": "under 0.05"}, "structure": {"cell": {"a": 4.119, "b": 19.679, "c": 6.73}, "sites": [["Li", "4a", 0, 0.165, 0], ["Hg", "4a", 0, 0.37, 0.0323], ["Br", "4a", 0, 0.0657, 0.7218], ["Br", "4a", 0, 0.264, 0.2728], ["Br", "4a", 0, 0.4009, 0.6674]], "relaxed_in": "r²SCAN+rVV10", "starting_structure": "a calculated one from the Alexandria database"}, "ground_state": {"method": "r²SCAN+rVV10", "program": "dft", "energy_above_hull_meV_per_atom": 27, "magnetic_order": "none"}, "notes_on_the_results": {"notes": ["Without the coupling, neither edge is a threefold level that lies clear of the other bands, so no split-off energy is given.", "Spins at the valence edge: the band's two branches lie 9.7 meV apart. The edge lies 0.053 Å⁻¹ from Γ, where time reversal makes them meet, and 19 meV higher than the band there. That is more than the splitting, so the edge has been moved by something else, and no linear coefficient describes it.", "Spins at the conduction edge: the band's two branches lie within 1 meV of each other. Near Γ they have no splitting that is linear in k, or one with a coefficient under 0.05 eV Å. The fit gives about 0.016, which is too small to be resolved here."]}, "run_times": {"this_property": ["r²SCAN single point, 2 runs (10 atoms): 9 s (36 k-points) and 26 s (162 k-points) on 4 vCPUs (Intel Xeon).", "r²SCAN single point with band energies, 3 runs (10 atoms, 36 k-points): from 10 s (bands at 4 k-points) to 26 s (bands at 65 k-points) on 4 vCPUs (Intel Xeon), summing to 47 s.", "r²SCAN+SOC single point with band energies (10 atoms, 36 k-points, with a search for the band edges over many further k-points): 40 s on 16 vCPUs (Intel Xeon).", "Together these used 16 vCPU-minutes."]}}